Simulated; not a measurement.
{"formula": "ZnNi4O5", "space_group": "Immm", "property": "relaxed structure and formation energy", "method": {"name": "r²SCAN+U (U = 2.4 eV on Ni)", "program": "dft", "known_error": "On oxides and halides with a U in our tests, it missed measured formation enthalpies by 0.03 eV per atom and volumes by 1% on average. Its competing phases and elements may have used any of our builds. Put on one zero, their energies agreed within 0.13 meV per atom in nine of ten, but about one magnetic run in fifty ended in another state."}, "notes": ["A learned potential took the relaxation's first steps, and DFT finished it. No distortion of lower symmetry was looked for, except any that an order of spins or orbitals brings, so the crystal may be unstable against one.", "The hull is built from a list of measured and predicted phases of these elements, in the same method. Most of those were relaxed by a learned potential and then loosely by DFT, which in a few left the potential's cell as it was.", "The energies of the metals with a U, and of O₂, F₂ and Cl₂, each have a shift that is fitted to measured formation enthalpies.", "A label such as Ni1 counts that element's sites, in the structure's order.", "The formation energy is relative to hcp Zn, Ni's fitted energy and O₂'s fitted energy.", "Its gap is called direct or indirect in the zone of the magnetic cell, which is twice as large as the crystal's primitive cell and folds its bands.", "In our tests on oxides of divalent Mn or Ni, the gap in r²SCAN with a U was mostly too narrow, by up to 1.8 eV.", "r²SCAN+U can choose the wrong magnetic order, or give one to a crystal that really has none."], "structure": {"cell": {"a": 2.974, "b": 4.195, "c": 14.848}, "sites": [["Zn", "2a", 0, 0, 0], ["Ni", "4i", 0, 0, 0.2008], ["Ni", "4i", 0, 0, 0.3994], ["O", "2d", 0.5, 0, 0.5], ["O", "4j", 0.5, 0, 0.102], ["O", "4j", 0.5, 0, 0.3003]], "relaxed_in": "r²SCAN+U (U = 2.4 eV on Ni)", "before_relaxation": {"source": "a calculated one from the Materials Project", "space_group": "Immm", "cell": {"a": 3.005, "b": 4.245, "c": 15.026}, "sites": [["Zn", "2a", 0, 0, 0], ["Ni", "4i", 0, 0, 0.2006], ["Ni", "4i", 0, 0, 0.3993], ["O", "2d", 0.5, 0, 0.5], ["O", "4j", 0.5, 0, 0.1024], ["O", "4j", 0.5, 0, 0.3004]]}}, "values": {"formation_energy_eV_per_atom": -1.305, "energy_above_hull_meV_per_atom": 24, "band_gap_eV": 2.81, "gap_is_direct": true, "least_direct_gap_eV": 2.81, "density_g_per_cm3": 6.82, "volume_Å3_per_atom": 9.26, "magnetic_order": "antiferromagnetic", "kind_of_order_is_decided_in_this_method": true, "net_moment_μB_per_formula_unit": 0.0, "dimensions_of_bonding": 3, "is_polar": false, "nearest_neighbours_Å": {"Ni–O": 2.09, "Zn–O": 2.1}, "neighbours": {"Zn": "6 O (2 at 2.10 and 4 at 2.12 Å) [ZnO₆ octahedron]", "Ni1": "6 O (2 at 2.09 and 4 at 2.10 Å) [NiO₆ octahedron]", "Ni2": "6 O (2 at 2.09, 2 at 2.10 and 2 at 2.11 Å) [NiO₆ octahedron]", "O1": "2 Zn at 2.10 Å and 4 Ni at 2.11 Å", "O2": "4 Ni (2 at 2.09 and 2 at 2.10 Å) and 2 Zn at 2.12 Å", "O3": "6 Ni (2 at 2.09 and 4 at 2.10 Å)"}, "shortest_distances_of_other_pairs_Å": {"Ni–Ni": 2.95, "Zn–Ni": 2.97, "Zn–Zn": 2.97}, "lowest_mixture_of_other_formulas": [{"formula": "NiO", "space_group": "Fm-3m", "share_of_atoms": 0.8, "formation_energy_eV_per_atom": -1.234, "structure_is_from": "the Materials Project"}, {"formula": "ZnO", "space_group": "P6_3mc", "share_of_atoms": 0.2, "formation_energy_eV_per_atom": -1.71, "structure_is_from": "the Materials Project"}], "energy_above_that_mixture_meV_per_atom": 24}, "notes_on_the_results": {"notes": ["Through its 6 O, Zn shares edges with 2 Zn and 10 Ni, and corners with 2 Zn (Zn–O–Zn 180°) and 4 Ni. Through its 6 O, Ni1 shares edges with 1 Zn and 11 Ni, and corners with 2 Zn and 4 Ni (Ni–O–Ni 179 to 180°). Through its 6 O, Ni2 shares edges with 4 Zn and 8 Ni, and corners with 6 Ni (Ni–O–Ni 179 to 180°).", "Another structure of this formula, one from the Materials Project in space group I4/m, is level with the crystal, and has nearly the same volume.", "Occupations of the d shells' natural orbitals, out of 1 for each spin, with U = 2.4 eV on Ni: Ni1, majority 1.00 × 3, 0.99 × 2 and minority 1.00 × 3, 0.16, 0.15; Ni2, majority 1.00 × 3, 0.99 × 2 and minority 1.00 × 3, 0.16 × 2."]}, "run_times": {"relaxation_and_ground_state": ["The learned potential PET-OMat, first guess at the structure, which DFT may not use (10 atoms): 8 s on 4 vCPUs (AMD EPYC).", "r²SCAN+U single point, 26 runs: from 7 s (10 atoms, 96 k-points, light settings) to 18 s (10 atoms, 400 k-points, spin-polarised) on 4 vCPUs (AMD EPYC), summing to 5.3 min.", "r²SCAN+U single point, 2 runs (20 atoms, 240 k-points, spin-polarised): 16 to 18 s each on 16 vCPUs (AMD EPYC).", "r²SCAN+U relaxation (10 atoms, 96 k-points, spin-polarised, 5 steps): 16 s on 4 vCPUs (AMD EPYC).", "r²SCAN+U relaxation, 2 runs (20 atoms, 60 k-points, spin-polarised, 5 steps): 10 to 12 s each on 16 vCPUs (AMD EPYC).", "r²SCAN+U single point with band energies, 2 runs (20 atoms, 240 k-points, spin-polarised): 18 s (bands at 10 k-points) and 33 s (bands at 114 k-points) on 16 vCPUs (AMD EPYC).", "Together these used 51 vCPU-minutes."]}}